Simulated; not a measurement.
{"formula": "La2CoRh", "space_group": "Amm2", "property": "electric field gradients and quadrupole couplings", "method": {"name": "r²SCAN", "program": "dft", "known_error": "In our tests on 74 crystals, none a known magnet or with a U, 83 quadrupole couplings lay typically 10% from the measured ones, but small ones can be far off, and in four salts with nearly degenerate d orbitals Fe's Mössbauer splittings were mostly 1.6 to 3 times too large."}, "notes": ["The gradients are for atoms at rest. Vzz is the tensor's principal value of largest size. A coupling is the size of eQVzz/h, for the isotope's tabulated quadrupole moment Q (Stone, IAEA, INDC(NDS)-0833, 2021). A site's number counts its element's sites in the structure's order.", "The gradients are those of the magnetic state, whose order, uneven filling of the orbitals or slight distortion can give a site a gradient or an asymmetry that the structure's symmetry forbids. Where it makes a site's atoms differ, the largest is given. An NQR line leaves out the hyperfine field of that order, which would split it.", "The remaining notes are on the crystal's structure and ground state.", "r²SCAN puts the magnetic metals Cr, Fe and Co too low in energy beside many of their compounds, so one that has been made can seem unstable, most of all where that element is among its competing phases.", "r²SCAN can give a metal moments that are too large, or that the real one lacks, and can choose the wrong order."], "caution": "Some of these results are doubtful; see the notes after them.", "structure": {"cell": {"a": 4.048, "b": 4.042, "c": 11.799}, "sites": [["La", "2a", 0, 0, 0], ["La", "2b", 0.5, 0, 0.2733], ["Co", "2a", 0, 0, 0.7018], ["Rh", "2b", 0.5, 0, 0.5569]], "relaxed_in": "r²SCAN", "starting_structure": "a calculated one from the Alexandria database"}, "values": {"sites": {"La1": {"Vzz_1e21_V_per_m2": 4.89, "asymmetry": 0.07, "isotope": "139La", "quadrupole_coupling_size_MHz": 24.4, "highest_NQR_line_MHz": 5.22}, "La2": {"Vzz_1e21_V_per_m2": 3.85, "asymmetry": 0.73, "isotope": "139La", "quadrupole_coupling_size_MHz": 19.2, "highest_NQR_line_MHz": 3.88}, "Co": {"Vzz_1e21_V_per_m2": 1.39, "asymmetry": 0.46, "Vzz_axis": "along b", "isotope": "59Co", "quadrupole_coupling_size_MHz": 14.2, "highest_NQR_line_MHz": 2.97}, "Rh": {"Vzz_1e21_V_per_m2": -7.67, "asymmetry": 0.8}}}, "ground_state": {"method": "r²SCAN", "program": "dft", "energy_above_hull_meV_per_atom": 133, "magnetic_order": "antiferromagnetic"}, "notes_on_the_results": {"notes": ["By Löwdin's projections, Co's d orbitals hold 7.77 electrons, and dxy + dx²−y² − (dxz + dyz)/2 − dz² is −0.13, with z along the axis of Vzz. These counts move charge from anions to cations, so they compare only between sites with like neighbours, and to about 0.03 electron. A positive imbalance makes Vzz more positive, but uneven p orbitals, which aren't counted, often outweigh it.", "At La1, La2 and Rh, a coarser mesh of k-points may change the gradient by up to a quarter, or by 0.04 × 10²¹ V/m² where it is small."]}, "run_times": {"this_property": ["r²SCAN single point with electric field gradients, 2 runs (8 atoms, spin-polarised): 87 s (1,080 k-points) and 1.8 min (2,160 k-points) on 16 vCPUs (AMD EPYC).", "r²SCAN single point (8 atoms, 1,152 k-points, spin-polarised): 98 s on 16 vCPUs (AMD EPYC).", "Together these used 78 vCPU-minutes."]}}